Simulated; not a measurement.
{"material": "HfO2 with Sr on 3.12% of the cation sites and compensating vacancies on 1.56% of the O sites, stress-free", "series": ["Fluorite oxides with 1 Sr on cation sites and 1 anion vacancy, in a cell of 32 formula units, stress-free: the host changes", "HfO2 with 1 X on cation sites and 1 anion vacancy, in a cell of 32 formula units, stress-free: the element X changes", "HfO2 with n Sr on cation sites and n anion vacancies, in a cell of 32 formula units, stress-free: the number n changes"], "method": "Plane-wave PAW DFT in our DFT code, with static nuclei, in a neutral periodic cell of 32 formula units, Hf31SrO63. Structures were searched with the learned potential PET-MAD, which also proposed the steps, and relaxed on r²SCAN+rVV10's forces at the k-point (¼, ¼, ¼). Values in r²SCAN, PBEsol and LDA are each relaxed again in that functional, on its own lattice, and HSE06's are single points on the r²SCAN+rVV10 structures. Energies, gaps and charges are taken on four k-points that include Γ, after a search for lower electronic states, which also tries spin in the main method, and in the others if the gap is narrow. A gap is between the last filled and the first empty level there, a defect's included. The smooth cutoff is centred at 570 eV, or 510 eV in HSE06. The cell's edges are free and its angles held. The polar phase's long axis is a, its polar and spacer layers alternate along b, and its polar axis is c. Space groups are those of the pure oxides. The starting state was tested for a plateau by relaxing its atoms further, towards 0.001 eV/Å, and then its cell if they moved, and any fall of over 0.5 meV per formula unit was kept. The reversed states and any minimum on a route weren't tested so. The cations are in one fixed quasi-random arrangement. Coordinations are Hoppe's effective ones, with their weighted bond lengths. The dopants' and vacancies' sites aren't searched again in the reversed state, so it can differ in energy. Uniform reversal is a climbing elastic band on which the rows of anions along c are held in step, as is the ions' net shift along a and b. The atoms are otherwise free. A barrier is its top over the starting state. That top wasn't tested for a second unstable direction, so a lower way may lie beside it. The polarisation is half the charge that a reversal moves along c, by Berry phases. Those phases, and the images' and the reversed state's energies, are at (¼, ¼, ¼). The steepest slope is the field along c at which the band's own path would run downhill throughout. Nothing is relaxed in a field, so it only estimates the intrinsic coercive field. Real films switch by nuclei and moving walls, at lower fields. The free path holds no atoms, and its barrier depends on the cell's size. It was searched with PET-MAD, on which its way between the saddles rests. The other methods have only the saddle that is highest in the main one.", "known_errors": ["The checks against measurements give mean differences, for r²SCAN+rVV10 unless another method is named. Our marks were set beforehand. A value's is in brackets, and changes between compositions or stresses have to be within 50% of their size, with 80% going the right way.", "The polarisation by the tetragonal route, against spontaneous ones inferred from Y-doped HfO2 films: 12% off on 3 values (mark 20%). This met our marks.", "That polarisation, against √3 times the remanent one of (111) HfO2 films with Ce, Y or Zr: 2.1 times as large on 5 values (mark 20%); the changes are 46% off; 2 of 2 go the right way. This missed our marks. A remanent value counts only the part of a film that is polar and switches.", "The steepest slope of a uniform reversal's energy against its polarisation, on the route where it's least, against the coercive fields along c of (111) HfO2 films with Ce, Y or Zr: 7.7 times as large on 5 values (mark 50%). This missed our marks. Films switch by nuclei and moving walls.", "Barriers have no measured values. Other dopants weren't checked, nor the effects of vacancies or strain.", "VASP's r²SCAN+rVV10 differs by 4% on 22 barriers (of 74 meV per formula unit on average).", "In undoped crystals, on 24 barriers (of 106 meV per formula unit on average), the differences from the RPA are 5% for r²SCAN+rVV10, 7% for r²SCAN, 5% for PBEsol, 9% for LDA and 12% for HSE06.", "The free path is searched twice, the second time harder, and the lower sound one is kept. ", "Our DFT code warns that the Berry phases' mesh is coarse, but 2×2×4 k-points changed 15 polarisations by 0.3% at most.", "Another quasi-random arrangement of the dopants changed 48 uniform barriers by 11% on average, and 37 meV per formula unit at most."], "starting_state": {"r²SCAN+rVV10": {"a_b_c_A": [5.243, 5.022, 5.067], "volume_per_cation_site_A3": 33.36, "by_element": {"Sr": {"coordination": 6.3, "bond_A": 2.435, "bader_charge_e": 1.59}, "Hf": {"coordination": 6.7, "bond_A": 2.128, "bader_charge_e": 2.73}, "O": {"coordination": 3.4, "bond_A": 2.129, "bader_charge_e": -1.37}}, "mean_anion_shifts_from_fluorite_A": {"tetragonal_along_a": 0.346, "polar_along_c": 0.282, "antipolar_along_c": 0.283}}, "gap_eV": {"r²SCAN+rVV10": 4.16, "HSE06": 5.29}}, "uniform_reversal": {"by the tetragonal structure": {"motion": "The threefold oxygens go back through their fluorite sites, and the same layers end polar.", "barrier_meV_per_formula_unit": {"r²SCAN+rVV10": 75.8, "r²SCAN": 75.0, "PBEsol": 69.3, "LDA": 67.1, "HSE06": 68.6}, "polarisation_uC_per_cm2": {"r²SCAN+rVV10": 49.3, "r²SCAN": 47.4, "PBEsol": 49.5, "LDA": 51.8}, "steepest_slope_as_a_field_there_and_back_MV_per_cm": {"r²SCAN+rVV10": [15.9, 12.0], "r²SCAN": [15.6, 11.4], "PBEsol": [15.0, 11.4], "LDA": [15.7, 11.4]}, "reversed_state's_energy_meV_per_formula_unit": {"r²SCAN+rVV10": 30.1, "r²SCAN": 28.1, "PBEsol": 26.0, "LDA": 27.6}, "r²SCAN+rVV10": {"band": "It began as a straight one by the undistorted tetragonal structure, since a band by way of the relaxed tetragonal minimum was higher.", "anions'_mean_travel_against_the_cations_A": 0.535, "effective_charge_of_an_anion_over_that_travel_e": -1.95, "images": {"charge_switched_uC_per_cm2": [0.0, 6.2, 12.6, 19.5, 27.8, 39.0, 47.8, 59.3, 66.4, 77.8, 85.7, 92.3, 98.5], "energy_meV_per_formula_unit": [0.0, 7.4, 26.1, 48.3, 66.1, 72.5, 72.2, 74.6, 75.7, 68.5, 52.7, 36.9, 30.1], "largest_force_left_eV_per_A": 0.03}}, "top": {"r²SCAN+rVV10": {"a_b_c_A": [5.2, 5.068, 5.069], "volume_per_cation_site_A3": 33.4, "by_element": {"Sr": {"coordination": 6.8, "bond_A": 2.406, "bader_charge_e": 1.58}, "Hf": {"coordination": 6.4, "bond_A": 2.127, "bader_charge_e": 2.73}, "O": {"coordination": 3.2, "bond_A": 2.131, "bader_charge_e": -1.37}}, "mean_anion_shifts_from_fluorite_A": {"tetragonal_along_a": 0.277, "polar_along_c": -0.071, "antipolar_along_c": -0.052}}, "gap_eV": {"r²SCAN+rVV10": 4.37, "HSE06": 5.53}}}, "with the layers changing roles": {"motion": "The spacer layers turn polar as the polar ones turn into spacers. Halfway is the Pbcn structure, or the tetragonal one where the antipolar shift vanishes.", "barrier_meV_per_formula_unit": {"r²SCAN+rVV10": 99.7, "r²SCAN": 72.9, "PBEsol": 95.8, "HSE06": 60.0}, "HSE06_along_the_band": {"about": "The r²SCAN+rVV10 top is image 8, where the start is 0. HSE06 was run on each inner image whose r²SCAN+rVV10 energy over the start is positive and exceeds 80% of HSE06's at that top, and its highest counts as its top. Its own path wasn't relaxed.", "energy_by_image_meV_per_formula_unit": {"2": 31.8, "3": 46.4, "4": 40.4, "5": 30.3, "6": 22.4, "7": 37.2, "8": 56.6, "9": 60.0, "10": 47.1}}, "another_way": "In r²SCAN+rVV10 this band keeps an antipolar shift halfway, as the Pbcn structure does. A second band to the same state, begun by the tetragonal structure, has a barrier of 77.5 meV per formula unit. So this route's other values aren't for the lowest way to that state.", "polarisation_uC_per_cm2": {"r²SCAN+rVV10": 49.6, "r²SCAN": 47.5, "PBEsol": 49.7, "LDA": 52.3}, "steepest_slope_as_a_field_there_and_back_MV_per_cm": {"r²SCAN+rVV10": [17.4, 15.6], "r²SCAN": [15.2, 12.6], "PBEsol": [16.8, 14.9]}, "reversed_state's_energy_meV_per_formula_unit": {"r²SCAN+rVV10": 21.8, "r²SCAN": 19.9, "PBEsol": 20.7, "LDA": 23.3}, "no_field": "In LDA the band takes another way, or is too irregular for one.", "antipolar_shift_near_halfway_A": {"r²SCAN+rVV10": 0.39, "r²SCAN": 0.39, "PBEsol": 0.38, "LDA": 0.02}, "r²SCAN+rVV10": {"anions'_mean_travel_against_the_cations_A": 0.54, "effective_charge_of_an_anion_over_that_travel_e": -1.95, "images": {"charge_switched_uC_per_cm2": [0.0, 9.8, 20.1, 30.4, 41.3, 46.3, 50.7, 54.3, 62.3, 69.6, 79.0, 89.5, 99.3], "energy_meV_per_formula_unit": [0.0, 15.6, 51.8, 80.0, 89.9, 87.7, 85.5, 92.1, 99.7, 93.4, 69.4, 36.3, 21.8], "largest_force_left_eV_per_A": 0.03}}, "top": {"r²SCAN+rVV10": {"a_b_c_A": [5.502, 5.014, 5.138], "volume_per_cation_site_A3": 35.43, "by_element": {"Sr": {"coordination": 6.0, "bond_A": 2.431, "bader_charge_e": 1.6}, "Hf": {"coordination": 5.7, "bond_A": 2.082, "bader_charge_e": 2.73}, "O": {"coordination": 2.9, "bond_A": 2.086, "bader_charge_e": -1.37}}, "mean_anion_shifts_from_fluorite_A": {"tetragonal_along_a": 0.472, "polar_along_c": -0.064, "antipolar_along_c": 0.314}}, "gap_eV": {"r²SCAN+rVV10": 4.26, "HSE06": 5.38}}}, "across the cation planes": {"motion": "The threefold oxygens go on through a plane of cations, by the Pbcm structure. That moves charge the opposite way to the other two routes.", "barrier_meV_per_formula_unit": {"r²SCAN+rVV10": 161.9, "r²SCAN": 173.5, "PBEsol": 163.8, "LDA": 160.9, "HSE06": 190.7}, "polarisation_uC_per_cm2": {"r²SCAN+rVV10": 65.7, "r²SCAN": 67.1, "PBEsol": 65.7, "LDA": 65.4}, "steepest_slope_as_a_field_there_and_back_MV_per_cm": {"r²SCAN+rVV10": [18.2, 18.1], "r²SCAN": [19.3, 18.7], "PBEsol": [18.3, 18.4], "LDA": [18.9, 18.9]}, "reversed_state's_energy_meV_per_formula_unit": {"r²SCAN+rVV10": -0.1, "r²SCAN": -0.1, "PBEsol": -0.1, "LDA": -0.2}, "r²SCAN+rVV10": {"anions'_mean_travel_against_the_cations_A": 0.683, "effective_charge_of_an_anion_over_that_travel_e": -2.04, "images": {"charge_switched_uC_per_cm2": [0.0, 7.6, 17.7, 30.9, 47.3, 65.7, 84.2, 100.5, 113.7, 123.8, 131.4], "energy_meV_per_formula_unit": [0.0, 10.2, 43.3, 92.1, 139.9, 161.6, 139.8, 91.9, 43.1, 10.1, -0.1], "largest_force_left_eV_per_A": 0.03}}, "top": {"r²SCAN+rVV10": {"a_b_c_A": [5.274, 4.982, 4.966], "volume_per_cation_site_A3": 32.62, "by_element": {"Sr": {"coordination": 6.2, "bond_A": 2.452, "bader_charge_e": 1.58}, "Hf": {"coordination": 6.1, "bond_A": 2.111, "bader_charge_e": 2.71}, "O": {"coordination": 3.0, "bond_A": 2.101, "bader_charge_e": -1.36}}, "mean_anion_shifts_from_fluorite_A": {"tetragonal_along_a": 0.354, "polar_along_c": 0.611, "antipolar_along_c": 0.611}}, "gap_eV": {"r²SCAN+rVV10": 3.91, "HSE06": 4.99}}}}, "easiest_uniform_route": {"r²SCAN+rVV10": "by the tetragonal structure or with the layers changing roles (within 2 meV)", "r²SCAN": "with the layers changing roles", "note": "r²SCAN+rVV10 counts the second band with the layers changing roles. The other methods have only the first bands."}, "lowest_free_path_found": {"search": "PET-MAD relaxed 14 paths, towards 3 reversed states. The one that was kept, by its r²SCAN+rVV10 top, began as the route across the cation planes, taken by single rows of oxygen. It has 9 high summits in PET-MAD, of which r²SCAN+rVV10 refined 1. No path began from the second, lower band with the layers changing roles, which might have led to a lower one.", "barrier_meV_per_formula_unit": {"r²SCAN+rVV10": 56.1, "r²SCAN": 60.5, "PBEsol": 55.0, "LDA": 54.6, "HSE06": 65.8}, "PET-MAD": {"deepest_well_on_the_way_under_both_polar_states_meV_per_formula_unit": 12}, "r²SCAN+rVV10": {"barrier_eV_per_cell": 1.8, "barrier_over_the_lowest_uniform_one": 0.74, "rows_of_oxygen_at_the_top": {"under a fifth of the way": 0, "on their way": 3, "over four fifths of the way": 5}}, "top": {"r²SCAN+rVV10": {"a_b_c_A": [5.237, 4.991, 5.066], "volume_per_cation_site_A3": 33.1, "by_element": {"Sr": {"coordination": 6.1, "bond_A": 2.434, "bader_charge_e": 1.59}, "Hf": {"coordination": 6.6, "bond_A": 2.127, "bader_charge_e": 2.72}, "O": {"coordination": 3.3, "bond_A": 2.126, "bader_charge_e": -1.36}}, "mean_anion_shifts_from_fluorite_A": {"tetragonal_along_a": 0.322, "polar_along_c": 0.794, "antipolar_along_c": 0.788}}, "gap_eV": {"r²SCAN+rVV10": 4.32, "HSE06": 5.43}}}, "changes": {"from": "HfO2, stress-free", "the barrier to uniform reversal by the tetragonal structure, in meV per formula unit": {"r²SCAN+rVV10": -9.8, "r²SCAN": -9.6, "PBEsol": -10.5, "LDA": -11.8, "HSE06": -11.6, "methods_agree_on_the_sign": "yes"}, "the barrier to uniform reversal with the layers changing roles, in meV per formula unit": {"r²SCAN+rVV10": 6.9, "r²SCAN": 7.4, "HSE06": 8.0, "methods_agree_on_the_sign": "yes among these, but there is no value in LDA"}, "the barrier to uniform reversal across the cation planes, in meV per formula unit": {"r²SCAN+rVV10": -5.8, "r²SCAN": -8.5, "PBEsol": -6.7, "LDA": -5.3, "HSE06": -9.4, "methods_agree_on_the_sign": "yes"}, "the barrier on the lowest free path found, in meV per formula unit": {"r²SCAN+rVV10": -4.8, "r²SCAN": -4.9, "PBEsol": -5.0, "LDA": -5.1, "methods_agree_on_the_sign": "yes"}, "the polarisation that reverses by the tetragonal structure, in μC/cm²": {"r²SCAN+rVV10": -4.6, "r²SCAN": -4.8, "PBEsol": -4.9, "LDA": -5.1, "methods_agree_on_the_sign": "yes"}, "the polarisation that reverses across the cation planes, in μC/cm²": {"r²SCAN+rVV10": -2.5, "r²SCAN": -2.2, "PBEsol": -2.0, "LDA": -2.0, "methods_agree_on_the_sign": "yes"}}, "r²SCAN+rVV10_structure_at_the_top_by_the_tetragonal_structure": {"cell_A": [[10.4, 0.0, 0.0], [0.0, 10.136, 0.0], [0.0, 0.0, 10.138]], "fractional_positions": {"Sr": "0.9951 0.9951 0.0154", "Hf": "0.0035 0.0017 0.5238; 0.0002 0.2427 0.2679; 0.0045 0.2518 0.7740; 0.9982 0.5034 0.0259; 0.9990 0.4939 0.5140; 0.0005 0.7495 0.2737; 0.0222 0.7298 0.7601; 0.2498 0.9993 0.2690; 0.2582 0.0091 0.7789; 0.2422 0.2480 0.0241; 0.2435 0.2512 0.5228; 0.2540 0.5049 0.2760; 0.2641 0.5063 0.7822; 0.2451 0.7478 0.0301; 0.2503 0.7586 0.5240; 0.4950 0.0073 0.0271; 0.4897 0.0081 0.5242; 0.4994 0.2465 0.2752; 0.5091 0.2572 0.7735; 0.4945 0.5059 0.0282; 0.4919 0.5040 0.5226; 0.5054 0.7486 0.2789; 0.5150 0.7527 0.7721; 0.7532 0.0011 0.2714; 0.7464 0.0177 0.7585; 0.7404 0.2435 0.0264; 0.7505 0.2542 0.5162; 0.7538 0.5004 0.2751; 0.7605 0.5078 0.7727; 0.7401 0.7416 0.0317; 0.7559 0.7559 0.5238", "O": "0.1459 0.1259 0.1543; 0.0969 0.1301 0.3997; 0.1516 0.1122 0.6398; 0.1176 0.1339 0.8849; 0.0855 0.3607 0.1298; 0.1498 0.3768 0.3862; 0.0905 0.3594 0.6286; 0.1613 0.3737 0.8851; 0.1450 0.6110 0.1439; 0.1014 0.6284 0.3983; 0.1554 0.6199 0.6492; 0.1125 0.6186 0.8987; 0.1134 0.8563 0.1565; 0.1530 0.8830 0.4005; 0.0988 0.8627 0.6361; 0.1555 0.8647 0.8839; 0.3920 0.1356 0.1450; 0.3480 0.1287 0.3952; 0.3976 0.1404 0.6454; 0.3588 0.1363 0.8981; 0.3380 0.3911 0.1328; 0.4014 0.3820 0.3869; 0.3402 0.3914 0.6337; 0.4126 0.3925 0.8829; 0.3941 0.6363 0.1488; 0.3509 0.6310 0.3980; 0.4067 0.6393 0.6465; 0.3606 0.6387 0.8986; 0.3477 0.8911 0.1304; 0.4024 0.8798 0.3896; 0.3472 0.8909 0.6367; 0.4202 0.8915 0.8801; 0.6383 0.1113 0.1453; 0.5986 0.1176 0.3939; 0.6434 0.1374 0.6421; 0.6026 0.1228 0.8940; 0.5851 0.3563 0.1282; 0.6510 0.3643 0.3805; 0.5948 0.3827 0.6378; 0.6646 0.3687 0.8816; 0.6408 0.6103 0.1491; 0.6016 0.6179 0.3973; 0.6579 0.6372 0.6510; 0.6084 0.6238 0.8994; 0.5906 0.8588 0.1315; 0.6548 0.8641 0.3862; 0.6015 0.8864 0.6417; 0.6920 0.8743 0.8881; 0.8766 0.1406 0.1534; 0.8486 0.1213 0.3999; 0.8986 0.1316 0.6422; 0.8498 0.1391 0.8838; 0.8355 0.3914 0.1260; 0.8988 0.3753 0.3846; 0.8417 0.3859 0.6325; 0.9144 0.4021 0.8748; 0.8947 0.6276 0.1501; 0.8499 0.6242 0.4005; 0.9070 0.6231 0.6425; 0.8647 0.6593 0.8923; 0.8419 0.8713 0.1415; 0.9027 0.8774 0.3914; 0.8555 0.8807 0.6515"}}, "notes_on_the_results": {"doubts": ["In LDA the band with the layers changing roles settled on another way than in r²SCAN+rVV10, so its top (71.8 meV per formula unit) isn't counted as this route's barrier."]}, "run_times": ["tighter r²SCAN+rVV10 relaxations of the phases in our DFT code, 6 runs (95 atoms): 59 to 172 s each on 8 vCPUs (AMD EPYC, Intel Xeon).", "one route's r²SCAN+rVV10 relaxations and elastic bands in our DFT code, with starts and steps from PET-MAD, 4 runs (95 atoms): 1,162 to 1,484 s each on 4 vCPUs (AMD EPYC).", "a search for paths with PET-MAD, and its r²SCAN+rVV10 saddles in our DFT code (95 atoms): 1,580 s on 8 vCPUs (AMD EPYC).", "a search for paths with PET-MAD, and its r²SCAN+rVV10 saddles in our DFT code (95 atoms): 1,228 s on 16 vCPUs (AMD EPYC).", "r²SCAN+rVV10 single points in our DFT code, with a search for lower electronic states and Bader charges (95 atoms): 979 s on 16 vCPUs (AMD EPYC).", "the phases, bands and saddle relaxed again in r²SCAN, in our DFT code, with steps from PET-MAD (95 atoms): 1,527 s on 8 vCPUs (AMD EPYC).", "tighter r²SCAN relaxations of the phases in our DFT code (95 atoms): 289 s on 8 vCPUs (AMD EPYC).", "r²SCAN single points in our DFT code, with a search for lower electronic states (95 atoms): 796 s on 16 vCPUs (Intel Xeon).", "the phases, bands and saddle relaxed again in PBEsol, in our DFT code, with steps from PET-MAD (95 atoms): 3,112 s on 8 vCPUs (Intel Xeon).", "tighter PBEsol relaxations of the phases in our DFT code (95 atoms): 1,463 s on 8 vCPUs (Intel Xeon).", "PBEsol single points in our DFT code, with a search for lower electronic states (95 atoms): 140 s on 16 vCPUs (Intel Xeon).", "the phases, bands and saddle relaxed again in LDA, in our DFT code, with steps from PET-MAD (95 atoms): 1,840 s on 8 vCPUs (AMD EPYC).", "tighter LDA relaxations of the phases in our DFT code (95 atoms): 348 s on 8 vCPUs (Intel Xeon).", "LDA single points in our DFT code, with a search for lower electronic states (95 atoms): 162 s on 16 vCPUs (Intel Xeon).", "HSE06 single points in our DFT code, with a search for lower electronic states (95 atoms): 90 s on one H200.", "r²SCAN+rVV10 single points in our DFT code, with a search for lower electronic states and Berry phases (95 atoms): 974 s on 16 vCPUs (AMD EPYC).", "r²SCAN single points in our DFT code, with a search for lower electronic states and Berry phases (95 atoms): 2,415 s on 16 vCPUs (Intel Xeon).", "PBEsol single points in our DFT code, with a search for lower electronic states and Berry phases (95 atoms): 378 s on 16 vCPUs (Intel Xeon).", "LDA single points in our DFT code, with a search for lower electronic states and Berry phases (95 atoms): 492 s on 16 vCPUs (Intel Xeon).", "one route's r²SCAN+rVV10 relaxations and elastic bands in our DFT code, with starts and steps from PET-MAD (95 atoms): 587 s on 8 vCPUs (AMD EPYC).", "r²SCAN+rVV10 single points in our DFT code, with a search for lower electronic states (95 atoms): 124 s on 16 vCPUs (AMD EPYC).", "HSE06 single points in our DFT code, with a search for lower electronic states (95 atoms): 86 s on one H100."]}